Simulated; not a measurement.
{"formula": "RbBa2P5O15", "space_group": "Pc", "property": "relaxed structure and ground state", "method": {"name": "r²SCAN+rVV10", "program": "dft", "in_general": "The crystal is relaxed with density functional theory in a plane-wave PAW code, using r²SCAN+rVV10, with spin. That is r²SCAN, a meta-GGA functional, with the nonlocal rVV10 term for dispersion forces. DFT starts from a learned potential's guess (PET-MAD or PET-OMat) where that lies near the starting structure, and from the starting structure too where the guess goes far. A few collinear magnetic orders are tried wherever a moment survives, and the relaxation keeps the starting symmetry unless such an order lowers it. All this is at 0 K, for perfectly ordered crystals, without zero-point energy, spin–orbit coupling or a Hubbard U."}, "values": {"volume_Å3_per_atom": 14.79, "density_g_per_cm3": 3.69, "formation_energy_eV_per_atom": -2.712, "cohesive_energy_eV_per_atom": 5.57, "band_gap_eV": 5.95, "least_direct_gap_eV": 5.99, "magnetic_order": "none"}, "structure": {"cell": {"a": 8.649, "b": 7.273, "c": 13.799, "beta": 128.39}, "sites": [["Rb", "2a", 0.0023, 0.1398, 0.0021], ["Ba", "2a", 0.1846, 0.3398, 0.3804], ["Ba", "2a", 0.5922, 0.3738, 0.29], ["P", "2a", 0.0917, 0.3958, 0.6072], ["P", "2a", 0.3933, 0.161, 0.9855], ["P", "2a", 0.4158, 0.1499, 0.7821], ["P", "2a", 0.759, 0.3479, 0.6186], ["P", "2a", 0.807, 0.0487, 0.1879], ["O", "2a", 0.199, 0.4523, 0.1992], ["O", "2a", 0.2366, 0.2265, 0.6436], ["O", "2a", 0.2986, 0.0121, 0.4816], ["O", "2a", 0.328, 0.2134, 0.852], ["O", "2a", 0.3598, 0.3288, 0.0335], ["O", "2a", 0.4188, 0.0531, 0.2746], ["O", "2a", 0.5765, 0.3636, 0.4878], ["O", "2a", 0.5934, 0.2624, 0.8292], ["O", "2a", 0.6238, 0.1282, 0.0564], ["O", "2a", 0.7533, 0.1647, 0.6799], ["O", "2a", 0.8132, 0.1232, 0.291], ["O", "2a", 0.817, 0.4996, 0.7075], ["O", "2a", 0.9367, 0.2973, 0.6158], ["O", "2a", 0.9827, 0.0786, 0.1945], ["O", "2a", 0.9922, 0.4405, 0.475]], "relaxed_in": "r²SCAN+rVV10", "starting_structure": "a measured one from the Crystallography Open Database", "before_relaxation": {"space_group": "Pc", "cell": {"a": 8.681, "b": 7.312, "c": 13.837, "beta": 128.5}, "sites": [["Rb", "2a", 0, 0.1419, 0], ["Ba", "2a", 0.1846, 0.3415, 0.3802], ["Ba", "2a", 0.5922, 0.3731, 0.2901], ["P", "2a", 0.092, 0.395, 0.6084], ["P", "2a", 0.3895, 0.158, 0.984], ["P", "2a", 0.4145, 0.1497, 0.7819], ["P", "2a", 0.761, 0.3446, 0.6209], ["P", "2a", 0.8058, 0.0506, 0.1867], ["O", "2a", 0.1997, 0.4541, 0.1991], ["O", "2a", 0.2359, 0.2261, 0.6442], ["O", "2a", 0.291, 0.0118, 0.4781], ["O", "2a", 0.3274, 0.2117, 0.851], ["O", "2a", 0.3575, 0.3255, 0.0327], ["O", "2a", 0.4195, 0.0506, 0.2748], ["O", "2a", 0.5796, 0.3578, 0.4915], ["O", "2a", 0.5911, 0.2612, 0.8286], ["O", "2a", 0.6195, 0.1222, 0.0555], ["O", "2a", 0.7635, 0.1626, 0.6838], ["O", "2a", 0.8168, 0.1234, 0.2912], ["O", "2a", 0.8184, 0.4955, 0.7093], ["O", "2a", 0.9381, 0.2991, 0.6175], ["O", "2a", 0.9764, 0.0848, 0.1891], ["O", "2a", 0.9928, 0.4389, 0.4768]]}}, "measured": ["Measured at 173 K: a = 8.681 Å, b = 7.312 Å, c = 13.837 Å and β = 128.50° (Zhao et al., Journal of the American Chemical Society, 2014; COD 4121993). The relaxed volume is 1.0% smaller. In the measured cell, the relaxed fractional coordinates put every atom within 0.08 Å of its measured place."], "notes_on_the_results": {"notes": ["Relaxed RbBa₂P₅O₁₅: space group Pc, 46 atoms in the primitive cell, 14.79 Å³ per atom, 3.69 g/cm³", "Neighbours: Rb has 10 O at 2.80 to 3.54 Å [2 more O at 3.74 to 3.79 Å]. Ba1 and Ba2 have 8 O at 2.63 to 3.07 Å [1 more O at 3.47 to 3.57 Å]. P1, P2, P3, P4 and P5 have 4 O at 1.48 to 1.64 Å. O1, O5 and O15 have 1 P at 1.49 to 1.50 Å, 2 Ba at 2.71 to 2.93 Å and 1 Rb at 3.07 to 3.16 Å. O2 and O10 have 2 P at 1.59 to 1.64 Å (128 to 138° apart) and 1 Rb at 3.18 to 3.54 Å. O3 and O6 have 1 P at 1.48 Å, 1 Ba at 2.63 to 2.71 Å and 1 Rb at 2.96 to 3.27 Å. O4, O9 and O13 have 2 P at 1.59 to 1.62 Å (131 to 140° apart). O7 and O12 have 1 P at 1.49 Å and 2 Ba at 2.73 to 2.94 Å. O8 and O14 have 1 P at 1.48 to 1.49 Å, 1 Ba at 2.70 to 2.77 Å and 1 Rb at 2.80 to 2.92 Å. O11 has 1 P at 1.49 Å, 2 Ba at 2.63 and 3.07 Å and 1 Rb at 2.98 Å. The shortest Ba–P distance is 3.38 Å and Rb–P 3.53 Å.", "Formation energy: −2.712 eV per atom, from bcc Rb (space group Im-3m), bcc Ba (space group Im-3m), black P (space group Cmce; measured enthalpies usually start from red P or else from white P, which lies higher) and O₂ molecules.", "Magnetism: no moments survive from a start with parallel spins.", "Band gap (r²SCAN+rVV10): 5.95 eV, indirect, from the zone-boundary point k = (0.5, 0.5, 0) to Γ. The least direct gap is 5.99 eV, at Γ. Here k is in the reciprocal axes of the conventional cell."]}, "run_times": {"this_calculation": ["The learned potential PET-MAD, first guess at the structure, which DFT may not use (46 atoms): 21 s on 4 vCPUs (AMD EPYC).", "r²SCAN+rVV10 single point, 2 runs (46 atoms): 40 s (18 k-points, spin-polarised) and 52 s (75 k-points) on 16 vCPUs (Intel Xeon).", "r²SCAN+rVV10 relaxation (46 atoms, 18 k-points, 8 steps): 96 s on 16 vCPUs (Intel Xeon).", "r²SCAN+rVV10 single point with band energies, 2 runs (46 atoms, 18 k-points): 21 s (bands at 21 k-points) and 72 s (bands at 60 k-points) on 16 vCPUs.", "Together these used 76 vCPU-minutes."]}}